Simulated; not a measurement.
{"step": "Ti(CH3CH(CH3)O)* + H* → Ti* + CH3CH(CH3)OH*", "face": "Ti₅Si₃(0001)", "about": "Part of a network of reactions for the thermal atomic layer deposition of Ti5Si3 on itself. The slab was cut from the crystal at rev-vdW-DF2's lattice (a = 7.444, c = 5.105 Å), and is 7.7 Å thick, with its lowest 53% of atoms held and Si and Ti outermost. In rev-vdW-DF2 it had the lowest surface energy of 13 endings of 3 low-index faces that aren't polar, each in its smallest cell, at chemical potentials midway between those of the film's equilibria with its two neighbouring solids. It's a magnet in rev-vdW-DF2, with up to 0.3 μB on an atom, and the learned potentials that proposed its structures take no spin. In rev-vdW-DF2's tests of this slab with Cl, CO and an adatom, a finer k-mesh than the energies' moved an energy of adsorption by up to 0.005 eV (0.2%), and more held layers by 0.08 eV (3.8%), where the percentages are of those energies' mean size. The moments lie in the slab's held underside, and the calculated crystal has none. They vary by a few μB a cell with the method and the k-mesh, at little cost in energy. r²SCAN+rVV10 would make the clean slab a stronger magnet, and 10 meV an atom lower than without spin, but that state isn't used.", "method": "Plane-wave PAW DFT in our DFT code. rev-vdW-DF2 made the structures and vibrations, from starts that learned potentials proposed, and r²SCAN+rVV10, optB88-vdW and RPBE are single points on those structures. optB88-vdW is close kin to rev-vdW-DF2, so their agreement shows little, and RPBE has no dispersion, so it binds large fragments too weakly. A star marks what is adsorbed. Each fragment is alone in its cell on a clean face, where a film that grows is crowded and rough. Energies are electronic, with no zero-point energy unless they say so. The slab is Ti54Si36, with its lowest 48 atoms held, in a cell of 1.44 nm² by 27.5 Å, with a dipole correction. Its k-mesh is 2×2 shifted for structures and 3×3 shifted for energies, which are extrapolated from a Gaussian smearing of 0.2 eV. Each energy had a search for lower electronic states. rev-vdW-DF2's also tested for a magnet, and the other methods have spin only where it found one. Wavenumbers are with the slab held still, so by the reduced mass the stretch of a bond to one of its atoms is too low, by up to about half where that atom is much the lighter. Reactants and products are each at their lowest found, and apart, from runs that aren't among those timed here. Atoms count as bonded within 1.22 times the sum of their covalent radii plus 0.1 Å, and hollows of different stacking aren't told apart.", "search": "The learned potential PET-MAD began 36 scans and 80 guesses with the bonds half made, and refined the lowest, which it also tried at 24 other places. Another learned potential climbed from 32 copies of the lowest tops. DFT tried 1 of the lowest paths, and a lower one may exist. Moves between sites and conformers are taken to be faster than the step. One calculator jumped between all these structures, which is the likely cause of any warning on its trajectory's energy.", "known_errors": ["Against 15 barriers of small molecules on Ru, Rh, Ir and NiAl, derived from measurements (three are those of functionals that match molecular beams, one of them RPBE), the mean absolute error was 0.41 eV (46% of the mean size) in rev-vdW-DF2, 0.50 (55%) in r²SCAN+rVV10, 0.35 (39%) in optB88-vdW and 0.16 (18%) in RPBE. On average rev-vdW-DF2 put the 7 from the gas 0.56 eV (77%) too low, the 5 splittings on the surface 0.29 eV (31%) too low and the 3 recombinations 0.28 eV (22%) too high. In rev-vdW-DF2, 29 differences between them of over 0.2 eV (0.87 on average) were 58% off, and 86% had the right sign. So rev-vdW-DF2 missed our pass mark (0.2 eV and 25%, with differences under 50% off and 85% right in sign). RPBE met it. Trends between faces are barely tested. No measured case had a halogen, a precursor or a large ligand, or was on Mo or a silicide.", "In all 26 whole reactions that were checked against tabulated enthalpies (of metal halides, carbonyls and RuO₄), all four methods put the way from the gaseous precursor to the film too far uphill, by a mean 1.6 to 1.9 eV a molecule (47% to 57% of the mean size). Their spread doesn't show this error, and how it's shared among the steps is unknown.", "A random 162 steps were searched again on PET-MAD alone, about three times as hard and from another seed. In rev-vdW-DF2 its top was over 0.1 eV lower (about 14% of a typical barrier) in 24, and that much higher in 11. Only 10 of the lower ones were converged saddles that lead to the products, and those were at most 0.5 eV lower.", "As a test of the program alone, VASP made r²SCAN+rVV10 single points on the same structures for 1099 steps of smaller fragments without spin. Its barriers differed from our DFT code's by a mean 0.004 eV (0.6% of their mean size), and by at most 0.03."], "outcome": "The top is a saddle that was converged on DFT's forces, with a negative curvature along its mode. DFT relaxations from its two sides gave the structures before and after it. Those could stop at 0.05 eV/Å, so either may be a shelf and no true minimum. It's the highest point of a path of several stages, not all of which DFT followed.", "top_above_the_reactants_eV": {"rev-vdW-DF2": 2.53, "r²SCAN+rVV10": 2.67, "optB88-vdW": 2.59, "RPBE": 2.46, "range": "0.21 eV, 8% of their mean size (0.14 eV without RPBE)"}, "reaction_energy_eV": {"rev-vdW-DF2": 2.49, "r²SCAN+rVV10": 2.64, "optB88-vdW": 2.51, "RPBE": 2.19, "range": "0.45 eV, 18% of their mean size (0.15 eV without RPBE)", "signs": "agree"}, "rates": {"about": "By transition-state theory, at kT/h over the highest in free energy of the top and the two sides, with no tunnelling, diffusion or count of equivalent paths. Where two fragments meet, a constant is per site, and is to be multiplied by both coverages. The adsorbate's atoms vibrate harmonically on a rigid slab, with imaginary modes and those under 50 cm⁻¹ raised to that, which understates the entropy of what is loosely bound.", "°C": [200, 300, 400], "forward": {"rev-vdW-DF2_zero_point_change_to_the_top_eV": -0.06, "rev-vdW-DF2_prefactor_over_the_top_at_300_°C_per_s": "1.8e+13", "log10_rate_constant_per_s": {"rev-vdW-DF2": [-13.9, -8.9, -5.4], "r²SCAN+rVV10": [-15.5, -10.2, -6.5], "optB88-vdW": [-14.1, -9.0, -5.6], "RPBE": [-12.3, -7.8, -4.6], "range": [3.2, 2.4, 1.9], "range_without_RPBE": [1.6, 1.3, 1.1]}}, "backward": {"rev-vdW-DF2_zero_point_change_to_the_top_eV": -0.18, "rev-vdW-DF2_prefactor_over_the_top_at_300_°C_per_s": "2.0e+12", "log10_rate_constant_per_s": {"rev-vdW-DF2": [13.0, 13.1, 13.1], "r²SCAN+rVV10": [13.0, 13.1, 13.1], "optB88-vdW": [13.0, 13.1, 13.1], "RPBE": [11.4, 11.6, 11.7], "range": [1.6, 1.5, 1.4], "range_without_RPBE": [0.0, 0.0, 0.0]}}}, "in_rev-vdW-DF2": {"apart": {"Ti(CH3CH(CH3)O)*": "Ti to 3 Si and 4 Ti; O to 1 Ti", "H*": "H to 3 Ti", "Ti*": "Ti to 3 Si and 4 Ti", "CH3CH(CH3)OH*": "O to 1 Ti"}, "along_the_path": {"before": {"eV_against_the_top_on_the_structures_mesh": -2.51, "parting_Ti1–O12_Å": 2.0, "forming_O12–H13_Å": 2.92, "bonded": "Ti to 3 Si and 4 Ti; O to 1 Ti; H to 3 Ti"}, "top": {"eV_against_the_top_on_the_structures_mesh": 0.0, "parting_Ti1–O12_Å": 2.15, "forming_O12–H13_Å": 1.21, "bonded": "Ti to 3 Si and 4 Ti; O to 1 Ti; H to 1 Ti"}, "after": {"eV_against_the_top_on_the_structures_mesh": -0.21, "parting_Ti1–O12_Å": 2.26, "forming_O12–H13_Å": 0.98, "bonded": "Ti to 3 Si and 4 Ti; O to 1 Ti"}}, "at_the_top": {"bonds_to_the_slab_Å": {"Ti1–Ti(s)": [2.52, 2.93, 3.24, 3.32], "Ti1–Si(s)": [2.57, 2.6, 2.7], "O12–Ti(s)": [2.25], "H13–Ti(s)": [2.02]}, "own_bonds_Å": {"C2–C6": 1.51, "C6–C8": 1.52, "Ti1–O12": 2.15, "C6–O12": 1.48, "O12–H13": 1.21}, "bader_charge_e": "not given, as its basins were doubtful", "work_function_eV": {"clean": 4.54, "with_it": 3.71}, "d_band_centre_of_the_bonded_atoms_when_clean_eV": 1.02, "moment_of_the_cell_μB": {"clean": 2.07, "with_it": 3.9}, "largest_move_of_a_slab_atom_Å": 0.18, "wavenumbers_cm-1": "1234i 58 68 79 122 152 169 178 227 236 259 282 384 456 500 696 800 882 902 920 1074 1128 1151 1306 1318 1343 1363 1374 1425 1431 1441 1453 2886 2923 2943 2966 3003 3013 3017", "structure_Å": "Ti1 0.00 0.00 1.23; C2 0.82 -3.43 3.91; H3 1.36 -4.16 3.30; H4 1.54 -2.76 4.40; H5 0.26 -3.97 4.69; C6 -0.15 -2.63 3.06; H7 -0.85 -3.30 2.53; C8 -0.92 -1.57 3.83; H9 -1.61 -1.02 3.16; H10 -1.54 -2.04 4.61; H11 -0.23 -0.86 4.32; O12 0.61 -1.90 2.02; H13 1.57 -2.47 1.56; Ti(s) -0.13 0.21 -1.28; Ti(s) 2.05 2.07 -0.19; Ti(s) 0.48 -2.54 -0.14; Ti(s) -2.77 1.16 -0.20; Si(s) 2.10 -0.55 -0.16; Si(s) -1.92 -1.22 -0.01; Si(s) -0.45 2.44 0.15"}}, "doubts": ["Some of these results are doubtful; see the notes after them."], "notes_on_the_results": {"doubts": ["Ti(CH3CH(CH3)O)* has no spin in r²SCAN+rVV10, which would make the slab a stronger magnet. Its energy includes rev-vdW-DF2's change with spin less the clean slab's, of -0.05 eV.", "Ti(CH3CH(CH3)O)* had the program's warning on its electronic state: unconfirmed state.", "H* has no spin in r²SCAN+rVV10, which would make the slab a stronger magnet. Its energy includes rev-vdW-DF2's change with spin less the clean slab's, of -0.03 eV.", "H* had the program's warning on its electronic state: changed order, unconfirmed state.", "Ti* has no spin in r²SCAN+rVV10, which would make the slab a stronger magnet. Its energy includes rev-vdW-DF2's change with spin less the clean slab's, of -0.09 eV.", "CH3CH(CH3)OH* has no spin in r²SCAN+rVV10, which would make the slab a stronger magnet. Its energy includes rev-vdW-DF2's change with spin less the clean slab's, of -0.01 eV.", "CH3CH(CH3)OH* had the program's warning on its electronic state: unconfirmed state.", "The top has no spin in r²SCAN+rVV10, which would make the slab a stronger magnet. Its energy includes rev-vdW-DF2's change with spin less the clean slab's, of -0.05 eV.", "The top had the program's warning on its electronic state: unconfirmed state."]}, "run_times": ["a search for a fragment's poses with the learned potential PET-MAD (102 atoms): 1,074 s on 16 vCPUs (Intel Xeon).", "a search for a step's saddles with the learned potential PET-MAD (103 atoms): 6,222 s on 16 vCPUs (AMD EPYC).", "rev-vdW-DF2 search for a saddle and its ends in our DFT code, with the learned potential PET-MAD choosing the steps (103 atoms): 1,637 s on 16 vCPUs (Intel Xeon).", "rev-vdW-DF2 relaxation of a slab in our DFT code (90 atoms): 360 s on 16 vCPUs (AMD EPYC).", "rev-vdW-DF2 single point on a slab in our DFT code, with a search for lower electronic states, 4 runs (90 to 103 atoms): 103 to 3,225 s each on 16 vCPUs (AMD EPYC).", "r²SCAN+rVV10 single point on a slab in our DFT code, with a search for lower electronic states, 2 runs (90 to 103 atoms): 168 to 244 s each on 16 vCPUs (AMD EPYC).", "optB88-vdW single point on a slab in our DFT code, with a search for lower electronic states (90 atoms): 2,312 s on 16 vCPUs (Intel Xeon).", "RPBE single point on a slab in our DFT code, with a search for lower electronic states (90 atoms): 973 s on 16 vCPUs (AMD EPYC).", "searches for saddles and their ends with a learned potential, and not DFT (103 atoms): 30 s on one shared H100.", "rev-vdW-DF2 single point on a slab in our DFT code, with a search for lower electronic states (103 atoms): 1,434 s on 32 vCPUs (Intel Xeon).", "optB88-vdW single point on a slab in our DFT code, with a search for lower electronic states (103 atoms): 587 s on 32 vCPUs (AMD EPYC).", "RPBE single point on a slab in our DFT code, with a search for lower electronic states (103 atoms): 287 s on 32 vCPUs (AMD EPYC).", "rev-vdW-DF2 force constants of an adsorbate by finite differences in our DFT code, 3 runs (103 atoms): 1,474 to 3,097 s each on 16 vCPUs (AMD EPYC, Intel Xeon)."]}